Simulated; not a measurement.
{"formula": "ScMgGa3", "space_group": "Cmcm", "property": "Bader charges", "method": {"name": "r²SCAN, with Bader's analysis of the density", "program": "our DFT code", "known_error": "In our tests on over 100 crystals, our DFT code's and VASP's mean charges of an element differed by 0.01 e in the median, and by about 0.3 e at most, in perchlorates, where our DFT code's match a calculation with all the electrons."}, "notes": ["Sites are numbered by element in the order of the structure's list, and are given only where an element's atoms differ by 0.05 e or more.", "A Bader charge is not an oxidation state: in a salt it's usually smaller, and in an alloy it also counts how the atoms share the space.", "Our own script averages the atoms' charges, and gives any maximum of the density on a bond between two like atoms of a non-metal or metalloid to those atoms.", "Electrons between the atoms, as in an electride, count as an atom's unless the density has a maximum there."], "structure": {"cell": {"a": 3.36, "b": 25.492, "c": 4.21}, "sites": [["Sc", "4c", 0, 0.0733, 0.25], ["Mg", "4c", 0, 0.7864, 0.25], ["Ga", "4c", 0, 0.3781, 0.25], ["Ga", "4c", 0, 0.4755, 0.25], ["Ga", "4c", 0, 0.6772, 0.25]], "relaxed_in": "r²SCAN", "starting_structure": "a calculated one from the Alexandria database"}, "values": {"mean_charges_e": {"Sc": 1.42, "Mg": 1.54, "Ga": -0.99}, "charges_of_unlike_sites_e": {"Ga1": -0.81, "Ga2": -0.72, "Ga3": -1.44}, "mean_basin_volumes_Å3": {"Sc": 12.3, "Mg": 6.8, "Ga": 23.7}}, "ground_state": {"method": "r²SCAN", "program": "our DFT code", "energy_above_hull_meV_per_atom": 27, "magnetic_order": "none"}, "run_times": {"this_property": ["Our DFT code, r²SCAN single point with Bader charges (10 atoms, 540 k-points): 33 s on 4 vCPUs (AMD EPYC)."]}}